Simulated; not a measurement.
{"formula": "TlAcO3", "space_group": "P2_1/m", "property": "elastic stiffness", "method": {"name": "r²SCAN, from the stresses under strains of about 1% with the atoms relaxed, at 0 K", "program": "dft", "known_error": "In our tests of r²SCAN on semiconductors and insulators without moments, the bulk modulus was typically 6% from the measured one (167 crystals), and the shear modulus 4%, mostly too high (57)."}, "notes": ["The constants are the independent ones, in Voigt's notation, with x along a and y in the plane of a and b.", "The first three moduli are a polycrystal's, as Hill's means of Reuss's and Voigt's bounds, and they give the sound speeds and the Debye temperature. The hydrostatic bulk modulus is a single crystal's, in the limit of zero pressure. The minimum conductivity is Cahill's estimate of what vibrations alone would carry in the same solid fully disordered, at high temperature, and isn't the crystal's.", "An elastically stable crystal can still have unstable vibrations.", "The values leave out spin–orbit coupling.", "The remaining notes are on the crystal's structure and ground state.", "The gap in r²SCAN is typically 20 to 30% too narrow, by our tests."], "caution": "The crystal's structure or ground state is in some doubt; see the notes after the results.", "structure": {"cell": {"a": 5.971, "b": 4.131, "c": 8.139, "beta": 103.44}, "sites": [["Tl", "2e", 0.1074, 0.25, 0.1626], ["Ac", "2e", 0.2852, 0.25, 0.6255], ["O", "2e", 0.0864, 0.25, 0.8955], ["O", "2e", 0.4392, 0.25, 0.3428], ["O", "2e", 0.9516, 0.25, 0.3771]], "relaxed_in": "r²SCAN", "starting_structure": "a calculated one from the Alexandria database"}, "values": {"bulk_modulus_GPa": 87.9, "shear_modulus_GPa": 32.7, "young_modulus_GPa": 87.4, "poisson_ratio": 0.33, "elastically_stable": true, "elastic_constants_GPa": {"C11": 137, "C12": 62.2, "C13": 53.6, "C22": 136, "C23": 75.5, "C33": 143, "C44": 42.3, "C55": 20.0, "C66": 34.6, "C15": -3.0, "C25": -6.3, "C35": -6.1, "C46": -7.6}, "density_g_per_cm3": 8.15, "hydrostatic_bulk_modulus_GPa": 87.1, "bulk_modulus_bounds_GPa": [87.1, 88.7], "shear_modulus_bounds_GPa": [31.1, 34.4], "universal_anisotropy_index": 0.54, "bulk_over_shear_modulus": 2.69, "young_moduli_along_x_y_z_GPa": [105, 86.3, 97.5], "linear_compressibilities_along_x_y_z_per_TPa": [4.38, 3.44, 3.66], "longitudinal_sound_speed_km_per_s": 4.02, "transverse_sound_speed_km_per_s": 2.0, "mean_sound_speed_km_per_s": 2.25, "debye_temperature_K": 249, "minimum_lattice_thermal_conductivity_W_per_m_K": 0.62}, "ground_state": {"method": "r²SCAN", "program": "dft", "energy_above_hull_meV_per_atom": 31, "magnetic_order": "none"}, "notes_on_the_results": {"notes": ["The remaining notes are on the crystal's structure and ground state.", "The crystal lies 31 meV per atom above another structure of this formula, one from OQMD in space group Pnma."]}, "run_times": {"this_property": ["r²SCAN relaxation in a fixed cell for the elastic constants, 6 runs (10 atoms, 96 k-points): from 71 s (3 steps) to 5.1 min (8 steps) on 4 vCPUs, summing to 17 min.", "r²SCAN relaxation in a fixed cell for the elastic constants, 2 runs (10 atoms, 96 k-points): 21 s (7 steps) and 26 s (6 steps) on 16 vCPUs (AMD EPYC).", "r²SCAN relaxation in a fixed cell for the elastic constants (10 atoms, 96 k-points, 7 steps): 13 s on one H100 GPU.", "Together these used 80 vCPU-minutes and 13 s of an H100."]}}